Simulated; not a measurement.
{"formula": "Au8InGa2", "space_group": "C2/m", "property": "relaxed structure and formation energy", "method": {"name": "r²SCAN", "program": "dft", "known_error": "On alloys and other crystals with few anions or none in our tests, it missed measured formation enthalpies by 0.05 eV per atom and volumes by 1.5% on average. Its competing phases and elements may have used any of our builds. Put on one zero, their energies agreed within 0.13 meV per atom in nine of ten, but about one magnetic run in fifty ended in another state."}, "notes": ["The values with spin–orbit coupling rest on a further run, with no atom moved. All the others leave it out.", "The hull is built from a list of measured and predicted phases of these elements, in the same method. Most of those were relaxed by a learned potential and then loosely by DFT, which in a few left the potential's cell as it was.", "In our tests the cohesive energies of 22 transition metals missed by 0.4 eV per atom on average, and a compound carries its elements' errors in proportion.", "The states at the Fermi level are averaged over about 0.1 eV.", "A label such as Au1 counts that element's sites, in the structure's order.", "The formation energy is relative to fcc Au, tetragonal In and α-Ga.", "Our list of phases has no other structure of this formula, so none was compared."], "values": {"formation_energy_eV_per_atom": -0.108, "energy_above_hull_meV_per_atom": 29, "cohesive_energy_eV_per_atom": 3.33, "band_gap_eV": 0.0, "states_at_fermi_level_per_eV_per_atom": 0.23, "unenhanced_sommerfeld_coefficient_mJ_per_K2_per_mol_of_atoms": 0.55, "density_g_per_cm3": 15.23, "volume_Å3_per_atom": 18.13, "magnetic_order": "none", "formation_energy_with_spin_orbit_eV_per_atom": -0.11, "band_gap_with_spin_orbit_eV": 0.0, "states_at_fermi_level_with_spin_orbit_per_eV_per_atom": 0.24, "dimensions_of_bonding": 3, "is_polar": false, "nearest_neighbours_Å": {"Au–Ga": 2.6, "Au–Au": 2.8, "Au–In": 2.85}, "neighbours": {"Au1": "7 Au at 2.80 to 3.05 Å, 1 In at 2.85 Å and 2 Ga at 2.93 Å", "Au2": "3 Ga (1 at 2.79 and 2 at 2.80 Å), 7 Au at 2.87 to 3.14 Å and 1 In at 2.96 Å", "Au3": "3 Ga (1 at 2.60 and 2 at 2.63 Å), 5 Au (2 at 2.80, 2 at 2.88 and 1 at 3.14 Å) and 2 In at 3.56 Å", "Au4": "1 Ga at 2.61 Å, 7 Au at 2.85 to 3.18 Å and 2 In at 2.88 Å", "In": "12 Au (8 at 2.85 to 2.96 and 4 at 3.56 Å)", "Ga": "9 Au at 2.60 to 2.93 Å"}, "shortest_distances_of_other_pairs_Å": {"Ga–Ga": 3.58, "In–In": 3.74}, "lowest_mixture_of_other_formulas": [{"formula": "Au5In", "space_group": "R32", "share_of_atoms": 0.545, "formation_energy_eV_per_atom": -0.095, "structure_is_from": "Alexandria"}, {"formula": "Au3Ga2", "space_group": "Pnma", "share_of_atoms": 0.455, "formation_energy_eV_per_atom": -0.187, "structure_is_from": "Alexandria"}], "energy_above_that_mixture_meV_per_atom": 29}, "structure": {"cell": {"a": 16.231, "b": 3.743, "c": 6.788, "beta": 104.65}, "sites": [["Au", "4i", 0.0808, 0, 0.4249], ["Au", "4i", 0.1761, 0, 0.9526], ["Au", "4i", 0.3215, 0, 0.7237], ["Au", "4i", 0.448, 0, 0.2674], ["In", "2a", 0, 0, 0], ["Ga", "4i", 0.2957, 0, 0.3293]], "relaxed_in": "r²SCAN", "before_relaxation": {"source": "a calculated one from the Alexandria database", "space_group": "C2/m", "cell": {"a": 16.826, "b": 3.763, "c": 6.794, "beta": 108.91}, "sites": [["Au", "4i", 0.0871, 0, 0.4464], ["Au", "4i", 0.1788, 0, 0.9371], ["Au", "4i", 0.3333, 0, 0.7479], ["Au", "4i", 0.4513, 0, 0.2623], ["In", "2a", 0, 0, 0], ["Ga", "4i", 0.2926, 0, 0.3377]]}}, "notes_on_the_results": {"notes": ["DFT reaches this structure both by itself and after a learned potential has taken the relaxation's first steps. No distortion of lower symmetry was looked for, except any that an order of spins or orbitals brings, so the crystal may be unstable against one.", "No lower state came from starting with parallel spins."]}, "run_times": {"relaxation_and_ground_state": ["The learned potential PET-MAD, first guess at the structure, which DFT may not use (11 atoms): 21 s on 4 vCPUs (AMD EPYC).", "r²SCAN single point, 3 runs (11 atoms): from 12 s (200 k-points, light settings) to 17 s (48 k-points, spin-polarised) on 4 vCPUs (AMD EPYC), summing to 45 s.", "r²SCAN single point, 3 runs (11 atoms): from 10 s (200 k-points, spin-polarised, light settings) to 12 s (450 k-points) on 16 vCPUs (AMD EPYC), summing to 32 s.", "r²SCAN relaxation, 5 runs (11 atoms): from 8 s (80 k-points, 4 steps) to 31 s (200 k-points, 14 steps) on 16 vCPUs (AMD EPYC), summing to 92 s.", "r²SCAN single point with band energies (11 atoms, 240 k-points, bands at 296 k-points): 18 s on 16 vCPUs (AMD EPYC).", "r²SCAN single point with density of states (11 atoms, 135 k-points, 1,080-point k-mesh for the density of states): 10 s on 16 vCPUs (AMD EPYC).", "r²SCAN+SOC single point with density of states (11 atoms, 135 k-points, 1,080-point k-mesh for the density of states): 74 s on 16 vCPUs (AMD EPYC).", "Together these used 65 vCPU-minutes."]}}